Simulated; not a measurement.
{"formula": "Mg2Ir4In2B", "space_group": "I4/mmm", "property": "optical response and colour of a metal", "method": {"name": "r²SCAN", "program": "dft", "known_error": "In our tests on 21 metals, its reflectance near 633 nm missed the measured one by 4 percentage points in the median, but by 19 to 28 in copper, TiN and AuAl₂, and in an earlier test by 38 in VN."}, "notes": ["The spectrum is that of independent particles, without local fields or spin–orbit coupling. The free electrons' damping isn't calculated, but taken as 0.1 eV. The transitions between bands are smeared by 0.1 eV, and their lifetimes, which would smooth peaks and dips, are left out.", "A reflectance is a flat surface's at normal incidence, and the colour is that of its mirror reflection in daylight. They and ε are means over polarisations. The film is free-standing and has that mean ε, and the sunlight is AM1.5G. The sphere is far smaller than the wavelength, and a value for a range is a mean over photon energy.", "The lowest plasmon is taken as the first energy at which ε₁ rises through zero with an ε₂ under 2, or under 5 if that zero is sharp. The strongest peak of energy loss can lie far higher. Over 8 eV ε₁ often grazes zero, so the plasmon can be many eV wide, and another zero could have counted. Its energy hasn't been tested against measurement."], "values": {"unscreened_plasma_energy_of_free_electrons_eV": 5.4, "least_unscreened_plasma_energy_over_polarisations_eV": 4.82, "polarisation_of_plasmon_and_onset": "along c", "lowest_plasmon_eV": 15.03, "interband_onset_eV": null, "reflectance_percent": {"450 nm": 40, "550 nm": 50, "633 nm": 51, "650 nm": 51}, "permittivity_at_633_nm": {"ε1": 1.3, "ε2": 16}, "interband_ε2": {"0.5 eV": 28, "0.75 eV": 14, "1 eV": 11, "1.25 eV": 14, "1.5 eV": 16, "2 eV": 16, "3 eV": 10, "5 eV": 8.6}, "colour_CIELAB": {"L*": 76, "a*": -2, "b*": 10, "C*": 10}, "sunlight_absorbed_by_an_opaque_piece_percent": 46, "daylight_through_a_10_nm_film_percent": 30, "width_of_hyperbolic_range_eV": 0.0, "absorption_of_a_small_sphere_in_water_um2_per_um3": {"400 to 700 nm": 18, "700 to 1350 nm": 7.8}, "mean_interband_ε2_from_800_to_2500_nm": 15}, "structure": {"cell": {"a": 5.906, "c": 7.849}, "sites": [["Mg", "4e", 0, 0, 0.2916], ["Ir", "8h", 0.2446, 0.2446, 0], ["In", "4d", 0, 0.5, 0.25], ["B", "2a", 0, 0, 0]], "relaxed_in": "r²SCAN", "starting_structure": "a calculated one from the Alexandria database"}, "ground_state": {"method": "r²SCAN", "program": "dft", "energy_above_hull_meV_per_atom": 39, "magnetic_order": "none"}, "notes_on_the_results": {"notes": ["The free electrons' plasma energy is 5.40 eV (4.8 across c and 6.4 along c). The plasmon is given for light polarised along c, where the crystal conducts best. That polarisation's ε₁ first rises through zero at 3.43 eV, but with an ε₂ of 9.2 that is too damped to count as a plasmon. The lowest zero that is sharp, or has little loss, is the plasmon at 15.03 eV.", "Up to 8 eV, the mean ε₂ of the transitions between bands has local peaks of 16 at 1.8 eV and 11 at 6.0 eV. For light polarised along c, the ε₂ of the transitions between bands is already over 1 at 0.3 eV, the lowest energy that is looked at, so no onset is given. A clear window, in which it stays under 1 just above the plasmon, is looked for only where the plasmon lies under 5 eV.", "At 633 nm, by axis, ε is 5.4 + 17i across c and −6.8 + 16i along c. Depending on the polarisation, it reflects 46% across c and 60% along c, a contrast of 13 points by the unrounded values.", "The absorption of a small sphere of it in water has no strong, clear peak between 0.5 and 5 eV, but rises to 43 μm² per μm³ by 5 eV. The sphere's plasmon needs ε₁ near −3.5 and a small ε₂.", "From 1.22 eV to 2.36 eV, ε₁ is negative for one polarisation and positive for another, and that is the widest of several such stretches. But to count as hyperbolic it has to be larger in size than ε₂ in both, and no such range is 0.05 eV wide. Within that stretch it comes nearest at 1.84 eV, where ε is 6.1 + 16i across c and −7.2 + 19i along c."]}, "run_times": {"this_property": ["r²SCAN single point with independent-particle optics (9 atoms, 432 k-points, 123 bands, k·p interpolation between the k-points): 73 s on 4 vCPUs (AMD EPYC)."]}}